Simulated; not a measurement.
{"formula": "C17H12Cl2FeO", "space_group": "P-1", "property": "band gap", "method": {"name": "HSE06, without phonons or spin–orbit coupling, but for the values that name the coupling", "program": "dft", "known_error": ""}, "notes": ["If this gap lies between the filled and the empty d levels of Fe, HSE06 may overstate it, since in pyrite it sets such levels over 1 eV farther apart than GW does (Zhang and Jiang, 2021, Front. Chem. 9, 747972).", "Coordinates of k are in the reciprocal axes of the conventional cell."], "values": {"band_gap_eV": 3.3, "gap_type": "indirect, but nearly direct", "valence_top_at": "zone-boundary point k = (0, 0.5, 0.5)", "conduction_bottom_at": "Γ", "least_direct_gap_eV": 3.31, "least_direct_gap_at": "Γ", "band_gap_with_spin_orbit_eV": 3.28}, "structure": {"cell": {"a": 6.148, "b": 9.883, "c": 11.734, "alpha": 77.21, "beta": 76.58, "gamma": 78.95}, "sites": [["Fe", "2i", 0.1651, 0.2712, 0.2287], ["H", "2i", 0.0144, 0.4362, 0.4065], ["H", "2i", 0.0058, 0.1311, 0.8112], ["H", "2i", 0.0529, 0.8862, 0.5601], ["H", "2i", 0.1642, 0.4893, 0.7921], ["H", "2i", 0.176, 0.4731, 0.0197], ["H", "2i", 0.2533, 0.8185, 0.751], ["H", "2i", 0.2961, 0.6809, 0.2029], ["H", "2i", 0.394, 0.0397, 0.3619], ["H", "2i", 0.4592, 0.3527, 0.3421], ["H", "2i", 0.4733, 0.0644, 0.1245], ["H", "2i", 0.4571, 0.2491, 0.9892], ["H", "2i", 0.4389, 0.6256, 0.8976], ["C", "2i", 0.0121, 0.4749, 0.2112], ["C", "2i", 0.0307, 0.1099, 0.3487], ["C", "2i", 0.0382, 0.1601, 0.025], ["C", "2i", 0.0756, 0.8528, 0.7512], ["C", "2i", 0.0953, 0.1316, 0.1436], ["C", "2i", 0.1059, 0.4351, 0.3163], ["C", "2i", 0.1587, 0.172, 0.808], ["C", "2i", 0.192, 0.4561, 0.1118], ["C", "2i", 0.2111, 0.1876, 0.9137], ["C", "2i", 0.267, 0.0707, 0.3072], ["C", "2i", 0.3005, 0.2097, 0.6999], ["C", "2i", 0.3094, 0.0852, 0.1809], ["C", "2i", 0.3429, 0.3909, 0.2819], ["C", "2i", 0.3964, 0.4037, 0.1553], ["C", "2i", 0.4109, 0.2376, 0.909], ["C", "2i", 0.4483, 0.7225, 0.1995], ["C", "2i", 0.495, 0.266, 0.6956], ["O", "2i", 0.1589, 0.8371, 0.9829], ["Cl", "2i", 0.2367, 0.188, 0.5701], ["Cl", "2i", 0.3348, 0.6791, 0.4393]], "relaxed_in": "r²SCAN+rVV10", "starting_structure": "a measured one from the Crystallography Open Database"}, "ground_state": {"method": "r²SCAN+rVV10", "program": "dft", "energy_above_hull_meV_per_atom": 263, "band_gap_eV": 1.95, "magnetic_order": "none"}, "notes_on_the_results": {"notes": ["The gap with spin–orbit coupling is HSE06's, less the 0.02 eV that the coupling takes from the gap in r²SCAN on this structure."]}, "run_times": {"this_property": ["HSE06 single point with band energies (66 atoms, 18 k-points, bands at 6 k-points): 1.7 min on 32 vCPUs (Intel Xeon).", "r²SCAN single point, 2 runs (66 atoms): 13 s (16 k-points) and 53 s (72 k-points) on 16 vCPUs (Intel Xeon).", "r²SCAN single point with band energies, 2 runs (66 atoms, 16 k-points): 36 s (bands at 14 k-points) and 47 s (bands at 88 k-points) on 16 vCPUs (Intel Xeon).", "r²SCAN+SOC single point with band energies (66 atoms, 16 k-points, with a search for the band edges over many further k-points): 60 s on 16 vCPUs (Intel Xeon).", "Together these used 1.9 vCPU-hours.", "Of these, the runs added for a study of the band edges with spin–orbit coupling (methods run: r²SCAN, r²SCAN+SOC) used 56 vCPU-minutes.", "A calculation may also rest on runs that weren't added for it."]}}